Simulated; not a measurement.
{"formula": "SrCaPb", "space_group": "Pnma", "property": "effective masses", "method": {"name": "r²SCAN without spin–orbit coupling or phonons, as the bare bands' conductivity masses, averaged over each edge's carriers at 300 K", "program": "The DFT code and BoltzTraP2 26.3.1", "known_error": "Without spin–orbit coupling, masses in compounds of Tl, Pb, Bi, Po or At can be far off, and in our tests on two lead chalcogenides were about four times the measured ones or more."}, "notes": ["A carrier's mass is the harmonic mean over directions.", "The distance to the next band is the least at one k-point, among the states within 0.1 eV of the edge.", "Spin–orbit coupling on its heavy atoms can change the masses markedly.", "The remaining notes are on the crystal's structure and ground state.", "Without spin–orbit coupling, the gap in r²SCAN of a compound of Pb, Bi or Po can be far wider than the real one, as it is in PbTe and Bi₂Te₃.", "With spin–orbit coupling a gap in r²SCAN is usually too narrow, so it needn't be nearer the real one than the gap without."], "structure": {"cell": {"a": 8.515, "b": 5.21, "c": 9.663}, "sites": [["Sr", "4c", 0.0209, 0.25, 0.1819], ["Ca", "4c", 0.1487, 0.25, 0.5715], ["Pb", "4c", 0.2648, 0.25, 0.8919]], "relaxed_in": "r²SCAN", "starting_structure": "a measured one from the Crystallography Open Database"}, "values": {"electron_mass_mₑ": 0.26, "electron_masses_by_direction_mₑ": {"along b": 0.11, "along c": 0.64, "along a": 0.84}, "electron_density_of_states_mass_mₑ": 0.42, "effective_density_of_conduction_states_at_300_K_per_cm3": 6.8e+18, "conduction_bottom_at": "Γ", "distance_to_the_next_conduction_band_eV": 0.23, "hole_mass_mₑ": 0.43, "hole_masses_by_direction_mₑ": {"along a": 0.17, "along b": 1.6, "along c": 2.0}, "hole_density_of_states_mass_mₑ": 0.94, "effective_density_of_valence_states_at_300_K_per_cm3": 2.3e+19, "valence_top_at": "Γ", "distance_to_the_next_valence_band_eV": 0.17}, "ground_state": {"method": "r²SCAN", "program": "dft", "energy_above_hull_meV_per_atom": 0, "magnetic_order": "none"}, "run_times": {"this_property": ["r²SCAN single point with band energies, 6 runs (12 atoms, 48 k-points): from 11 s (bands at 36 k-points) to 33 s (bands at 320 k-points) on 16 vCPUs (AMD EPYC), summing to 1.9 min.", "r²SCAN single point with band energies (12 atoms, 48 k-points, bands at 1 k-point): 15 s on 4 vCPUs (AMD EPYC).", "BoltzTraP2, band interpolation and Boltzmann transport (12 atoms, 8 bands, 698 irreducible k-points): 19 s on 4 vCPUs (Intel Xeon).", "Together these used 33 vCPU-minutes."]}}